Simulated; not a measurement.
{"series": "Guests making the same hops into vacancies of amorphous NbN, in which only the guest changes", "guest": "Au", "host": "amorphous NbN", "what": "One Au atom on a site of Nb, hopping into a vacancy of that site's element beside it. A real glass needn't diffuse by vacancies, which can close up, above all when it's warm.", "method": "Plane-wave PAW DFT in our DFT code, in neutral cells at the host's own lattice, with a Gaussian smearing of 0.1 eV and no vibrational terms. r²SCAN relaxed the atoms to about 0.025 eV/Å, and ran climbing-image elastic bands to 0.06, at the one k-point (¼, ¼, ¼) and without the program's default test that a top has only one unstable direction. Its energies are single points with a search for lower electronic states, on a shifted 2×2×2 mesh, with a smooth cutoff centred on 510 eV, and are extrapolated to no smearing. PBEsol and RPBE have the same structures, scaled to the host's volume in that functional, with no relaxation or search of their own, so a very low barrier can come out negative. They start from r²SCAN's state, or for a foreign guest from V to Ni afresh, with a moment on it.", "search": "The learned potential PET-MAD-S 1.6 tried 24 random vacancies, each with up to three of its nearest like atoms. 23 stayed open at both ends of a hop with a barrier, and each took its easiest such hop. r²SCAN ran 12 of them for the host's own atom, and these are among those that it confirmed. So they aren't a fair sample of all its sites, and probably favour that atom over a guest. A guest starts from that atom's band. The potential also relaxed three bowed paths for it, and r²SCAN ran the lowest that went another way, if that was about as low. Other neighbours' hops, and the vacancy's way back round the guest, weren't tried.", "definitions": "The substitution energy is that of exchanging a host atom for the guest, with both elements as reservoirs. It and the binding count from any lower state to which the host relaxed once its atom was put back (host_settled_by_eV). A vacancy's formation energy is against its own element too. The binding is positive where the guest makes the vacancy cheaper to form. The barrier is the path's top over its start. The activation over the host's own atom is the guest's barrier, less that atom's on the same hop and less the binding. An element's reference is its crystal, relaxed in each functional: face-centred cubic Au; body-centred cubic Nb. A rate is (kT/h) exp(−barrier/kT), with that prefactor assumed, for a guest that is already at the start. It ignores the hop back, and so is no rate of diffusion. Neighbours lie within 0.45 Å of the sum of the two covalent radii. Charges and volumes are Bader's, and are null where the program warned of unstable basins at or beside the guest, and for Be, whose charges proved erratic. Moments are Hirshfeld's, and in a host that is otherwise no magnet a small one on the cell alone may be an artefact. atoms_near lists those within 3.6 Å of the guest, by their x, y and z from it in Å. band is at the one k-point, and gives each image's distance of the guest from its start in Å, and its energy in eV. Of the other bands, an unfinished one was usually stopped as too high, so its top is no saddle, and one to no well ends under 0.05 eV below its top. band's_warnings are the program's own codes. estimated_change_at_a_relaxed_volume_eV comes from the pressures and the bulk modulus, and isn't included in any value.", "lab_check": "This sort of host hasn't been checked. In metallic glasses, changes between guests in the main method's mean activation over the host's own atom missed those in measured activation energies of diffusion by 105% of their size.", "known_errors": "Sites differ, and one guest's barriers in one host scatter by a median 60% of their mean. A missed path leaves a barrier too high. Twice as many bowed paths from another seed moved 48 barriers by a mean of 0.000 eV (0.0% of their mean size). Going from the one k-point to the mesh moved 1309 barriers of voids and vacancies by a mean of 0.05 eV (5% of their mean size), and a 3×3×3 mesh then moved 16 voids' barriers by a mean of 0.02 eV (1% of their mean size). VASP's r²SCAN, on the same structures, differed from 23 barriers by a mean of 0.005 eV (0.5% of their mean size). The test of a top's order left 13 voids' barriers unchanged, 12 of them in metallic glasses. Three more, in trial cells of nitrides, gave no comparison, as the repeat found a lower start. No larger cell was tried.", "the_host": {"cells": "3 periodic cells with no surface, chosen from four or five for a low energy and no strong Bragg peak, though so small a cell can be partly ordered or demixed. Learned potentials quenched them from the melt (NEP89, under 1 GPa, at about 100 K/ps; PET-MAD-S 1.6 at about 200 K/ps), with springs to keep hot anions from pairing. The learned PET-MAD-S 1.6 annealed each briefly and kept whichever of 500 or more local disturbances, swaps of unlike atoms among them, lowered it, and r²SCAN relaxed it to about zero stress. Such a glass can still settle further, and a deposited film can be more porous, less pure or crystalline.", "atoms_in_a_cell": {"N": 56, "Nb": 56}, "in_r²SCAN_without_spin": {"density_g_cm3": 7.47, "one_cell's_rough_bulk_modulus_GPa": 240, "states_at_the_Fermi_level_per_eV_and_atom": 0.36, "mean_Bader_charges_e": {"N": -1.64, "Nb": 1.64}}}, "over_the_hops": {"on_Nb_sites": {"substitution_energy_eV": {"count": 4, "mean": {"r²SCAN": 3.15, "PBEsol": 3.41, "RPBE": 2.91}, "r²SCAN's_range": [2.03, 4.94], "r²SCAN's_standard_error": 0.67, "methods'_agreement_beyond_0.05_eV": {"on_each_member's_sign": {"agree": 4, "disagree": 0}, "on_each_pair's_order": {"agree": 6, "disagree": 0}}}, "binding_to_the_vacancy_eV": {"count": 1, "mean": {"r²SCAN": -0.02, "PBEsol": 0.05, "RPBE": -0.01}, "methods'_agreement_beyond_0.05_eV": {"on_each_member's_sign": {"agree": 0, "disagree": 0, "too_close_to_tell": 1}}}, "barrier_eV": {"count": 1, "mean": {"r²SCAN": 0.23, "PBEsol": 0.2, "RPBE": 0.23}, "methods'_agreement_beyond_0.05_eV": {"on_each_member's_sign": {"agree": 1, "disagree": 0}}}, "activation_over_the_host's_own_atom_eV": {"count": 1, "mean": {"r²SCAN": -2.18, "PBEsol": -2.42, "RPBE": -2.03}, "methods'_agreement_beyond_0.05_eV": {"on_each_member's_sign": {"agree": 1, "disagree": 0}}}}}, "hops": [{"hop": 1, "cell": 1, "between_sites_of": "Nb", "no_barrier": "From both sites the guest relaxed to within 1 Å of one place, so it makes no hop between them.", "no_binding": "The guest's places with and without the vacancy are 1.2 Å apart, so the difference between two sites might count as binding.", "doubts": ["At the start, the guest lies over 1 Å from its place in the hop of the host's own atom."], "substitution_energy_eV": {"r²SCAN": 4.94, "PBEsol": 5.23, "RPBE": 4.68}, "barrier_of_the_host's_own_atom_eV": {"r²SCAN": 2.01, "PBEsol": 2.09, "RPBE": 2.08}, "vacancy's_formation_energy_with_no_guest_eV": {"r²SCAN": 2.14, "PBEsol": 2.45, "RPBE": 1.7}, "in_r²SCAN": {"with_no_vacancy": {"distance_from_the_site_Å": 0.1, "neighbours": {"N": {"count": 3, "shortest_Å": 2.37, "mean_Å": 2.42}, "Nb": {"count": 9, "shortest_Å": 2.76, "mean_Å": 2.98}}, "charge_e": -0.44, "volume_Å³": 18.2, "moment_μB": 0.0}, "at_the_start": {"neighbours": {"N": {"count": 2, "shortest_Å": 1.98, "mean_Å": 2.04}, "Nb": {"count": 6, "shortest_Å": 2.72, "mean_Å": 3.13}}, "charge_e": 0.25, "volume_Å³": 19.9, "moment_μB": 0.0, "atoms_near": "N -0.01 1.36 1.44; N -0.28 -1.78 -1.08; Nb 1.60 -2.19 -0.13; N -2.03 -0.70 1.73; Nb -1.31 -2.44 0.81; N 1.61 0.69 -2.49; N -1.53 2.48 -0.95; N 3.02 -0.74 -0.27; Nb 0.15 -0.70 -3.05; N -1.90 -0.01 -2.51; Nb -0.10 3.21 0.48; N 1.42 2.82 -0.88; Nb -1.68 1.19 2.67; N 0.51 -3.00 1.46; Nb -0.12 2.22 -2.58; Nb -2.35 -2.01 -1.82"}}}, {"hop": 2, "cell": 1, "between_sites_of": "Nb", "no_barrier": "From both sites the guest relaxed to within 1 Å of one place, so it makes no hop between them.", "left_the_site": "With no vacancy beside it, the guest slid 2.0 Å off the site.", "no_binding": "The guest's places with and without the vacancy are 1.9 Å apart, so the difference between two sites would count as binding.", "doubts": ["Some of these results are doubtful; see the notes after them."], "substitution_energy_eV": {"r²SCAN": 2.03, "PBEsol": 2.12, "RPBE": 1.73}, "barrier_of_the_host's_own_atom_eV": {"r²SCAN": 0.76, "PBEsol": 0.9, "RPBE": 0.91}, "vacancy's_formation_energy_with_no_guest_eV": {"r²SCAN": 1.62, "PBEsol": 2.1, "RPBE": 1.29}, "in_r²SCAN": {"with_no_vacancy": {"distance_from_the_site_Å": 2.0, "neighbours": {"Nb": {"count": 7, "shortest_Å": 2.63, "mean_Å": 2.85}}, "charge_e": -0.94, "volume_Å³": 21.8, "moment_μB": 0.0}, "at_the_start": {"neighbours": {"N": {"count": 2, "shortest_Å": 2.24, "mean_Å": 2.25}, "Nb": {"count": 8, "shortest_Å": 2.71, "mean_Å": 2.96}}, "charge_e": -0.39, "volume_Å³": 19.3, "moment_μB": 0.0, "atoms_near": "N -1.97 -0.17 1.05; N -1.09 0.13 -1.98; N 1.76 -0.32 -2.00; Nb 2.20 -1.56 -0.32; Nb 1.28 -0.56 2.33; N 1.06 2.49 -0.92; N 0.79 -2.37 1.38; Nb -1.30 1.24 2.25; Nb 1.18 2.39 1.20; Nb 0.05 -1.65 -2.53; Nb -2.67 -1.31 -0.68; N 2.76 1.10 0.87; Nb 0.31 1.57 -2.66; N -1.27 2.87 0.82; Nb -1.39 -1.68 2.45; N 0.67 1.35 3.16"}}, "notes_on_the_results": {"doubts": ["At the start, a host atom lies over 1 Å from its place in the hop of the host's own atom."]}}, {"hop": 3, "cell": 2, "between_sites_of": "Nb", "doubts": ["Some of these results are doubtful; see the notes after them."], "barrier_eV": {"r²SCAN": 0.23, "PBEsol": 0.2, "RPBE": 0.23}, "end_over_start_eV": {"r²SCAN": 0.11, "PBEsol": 0.09, "RPBE": 0.13}, "substitution_energy_eV": {"r²SCAN": 3.38, "PBEsol": 3.6, "RPBE": 3.08}, "binding_to_the_vacancy_eV": {"r²SCAN": -0.02, "PBEsol": 0.05, "RPBE": -0.01}, "activation_over_the_host's_own_atom_eV": {"r²SCAN": -2.18, "PBEsol": -2.42, "RPBE": -2.03}, "barrier_of_the_host's_own_atom_eV": {"r²SCAN": 2.43, "PBEsol": 2.58, "RPBE": 2.27}, "vacancy's_formation_energy_with_no_guest_eV": {"r²SCAN": 0.37, "PBEsol": 0.47, "RPBE": -0.12}, "log10_of_the_hop's_rate_per_s": {"100 °C": {"r²SCAN": 9.8, "PBEsol": 10.1, "RPBE": 9.8, "spread": 0.3}, "400 °C": {"r²SCAN": 11.4, "PBEsol": 11.6, "RPBE": 11.4, "spread": 0.2}}, "in_r²SCAN": {"with_no_vacancy": {"distance_from_the_site_Å": 0.9, "neighbours": {"N": {"count": 2, "shortest_Å": 2.1, "mean_Å": 2.21}, "Nb": {"count": 6, "shortest_Å": 2.66, "mean_Å": 2.93}}, "charge_e": -0.23, "volume_Å³": 20.0, "moment_μB": 0.0}, "at_the_start": {"neighbours": {"N": {"count": 2, "shortest_Å": 2.05, "mean_Å": 2.1}, "Nb": {"count": 6, "shortest_Å": 2.77, "mean_Å": 3.04}}, "charge_e": 0.19, "volume_Å³": 20.0, "moment_μB": 0.0, "atoms_near": "N 1.70 1.14 -0.19; N -1.83 -1.11 -0.17; N 0.82 -2.46 0.49; N -1.50 0.99 2.04; Nb 0.87 1.02 -2.43; Nb -1.94 0.04 -2.00; Nb -0.65 -2.68 -0.85; N 1.54 0.02 2.63; Nb -2.97 0.59 0.69; N -2.36 1.83 -1.07; Nb 3.23 -0.25 -0.49; N -0.32 -0.67 -3.28; Nb 2.48 1.66 1.65; N 2.40 -0.59 -2.47; N -1.04 -2.03 2.71"}, "at_the_top": {"neighbours": {"N": {"count": 3, "shortest_Å": 2.08, "mean_Å": 2.26}, "Nb": {"count": 6, "shortest_Å": 2.87, "mean_Å": 3.1}}, "charge_e": 0.18, "volume_Å³": 20.8, "moment_μB": 0.0, "atoms_near": "N 1.92 0.63 -0.52; N -1.38 0.46 1.76; N -1.73 -1.63 -0.47; Nb 1.04 0.49 -2.62; Nb -1.75 -0.45 -2.26; N -2.21 1.35 -1.36; Nb -2.94 0.06 0.32; N 1.75 -0.49 2.40; N 1.01 -2.88 0.21; Nb 2.64 1.15 1.35; Nb -0.48 -3.11 -1.09; Nb 0.29 0.94 3.22; N 0.83 2.64 -2.20"}, "moving_most_across_the_top": "the guest", "at_the_end": {"neighbours": {"N": {"count": 2, "shortest_Å": 2.05, "mean_Å": 2.06}, "Nb": {"count": 5, "shortest_Å": 2.92, "mean_Å": 3.05}}, "charge_e": 0.22, "volume_Å³": 21.1, "moment_μB": 0.0}, "jump_Å": 1.07, "neighbours_left_behind": 3, "other_atoms_that_moved_over_1_Å": [], "band": [[0.0, 0.0], [0.1, 0.01], [0.2, 0.04], [0.3, 0.12], [0.5, 0.19], [0.6, 0.22], [0.8, 0.17], [0.9, 0.11], [1.1, 0.07]], "moved_with_spin": false, "rise_in_the_cell's_pressure_from_start_to_top_GPa": -0.32, "estimated_change_at_a_relaxed_volume_eV": {"barrier": 0.01}}, "notes_on_the_results": {"doubts": ["At the end, the guest lies over 1 Å from its place in the hop of the host's own atom."]}}, {"hop": 4, "cell": 3, "between_sites_of": "Nb", "no_barrier": "The guest hardly rests at its start, as its path rises by under 0.05 eV, on the band or in the single points.", "no_binding": "The guest's places with and without the vacancy are 1.7 Å apart, so the difference between two sites might count as binding.", "doubts": ["At the start, the guest lies over 1 Å from its place in the hop of the host's own atom."], "substitution_energy_eV": {"r²SCAN": 2.23, "PBEsol": 2.69, "RPBE": 2.14}, "barrier_of_the_host's_own_atom_eV": {"r²SCAN": 0.47, "PBEsol": 0.57, "RPBE": 0.51}, "vacancy's_formation_energy_with_no_guest_eV": {"r²SCAN": 1.53, "PBEsol": 1.88, "RPBE": 1.11}, "in_r²SCAN": {"with_no_vacancy": {"distance_from_the_site_Å": 0.5, "neighbours": {"N": {"count": 2, "shortest_Å": 2.41, "mean_Å": 2.45}, "Nb": {"count": 7, "shortest_Å": 2.61, "mean_Å": 2.89}}, "charge_e": -0.62, "volume_Å³": 21.1, "moment_μB": 0.0}, "at_the_start": {"neighbours": {"N": {"count": 2, "shortest_Å": 2.24, "mean_Å": 2.28}, "Nb": {"count": 5, "shortest_Å": 2.86, "mean_Å": 2.95}}, "charge_e": -0.35, "volume_Å³": 22.7, "moment_μB": 0.0, "atoms_near": "N 0.56 -0.96 -1.95; N 0.39 -1.65 1.58; N 1.19 2.06 1.37; Nb -2.15 1.00 -1.59; Nb -0.04 -0.27 2.92; Nb 0.04 2.94 -0.12; Nb 1.10 1.36 -2.41; N -1.39 1.18 2.38; Nb -1.19 -1.92 -2.06; N -3.12 0.87 0.25; N -0.90 2.52 -2.14; Nb 3.01 1.59 0.74; Nb 1.81 -2.52 -1.64"}}}], "run_times": ["r²SCAN relaxations and elastic bands in our DFT code, for a hop into a vacancy, 3 runs (111 atoms): 34 to 56 s each on one H200.", "searches for lower electronic states, and single points in r²SCAN, PBEsol and RPBE, in our DFT code, 7 runs (111 to 112 atoms): 28 to 86 s each on one H200.", "a search for paths on the learned potential PET-MAD-S 1.6, 4 runs (111 atoms): 70 to 660 s each on 4 vCPUs (Intel Xeon).", "r²SCAN relaxations and elastic bands in our DFT code, for a hop into a vacancy, 5 runs (111 atoms): 15 to 42 s each on one H100.", "searches for lower electronic states, and single points in r²SCAN, PBEsol and RPBE, in our DFT code, 8 runs (111 to 112 atoms): 32 to 78 s each on one H100.", "r²SCAN relaxations in our DFT code, of a guest on the host's site, 4 runs (112 atoms): 291 to 722 s each on 8 vCPUs (Intel Xeon).", "r²SCAN relaxation of an element's crystal in our DFT code, 2 runs (1 atoms): 7 to 9 s each on 8 vCPUs (AMD EPYC).", "PBEsol relaxation of an element's crystal in our DFT code, 2 runs (1 atoms): 7 s each on 8 vCPUs (AMD EPYC).", "RPBE relaxation of an element's crystal in our DFT code, 2 runs (1 atoms): 6 to 7 s each on 8 vCPUs (AMD EPYC)."]}